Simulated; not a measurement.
{"formula": "AgAuZnGa", "space_group": "F-43m", "property": "Mössbauer parameters", "of": {"nucleus": "197Au"}, "method": {"name": "r²SCAN", "program": "dft", "known_error": "In our tests on ten salts, and no alloy, its splittings missed the measured ones by 0.4 mm/s on average, and by as much where they were small."}, "notes": ["The parameters are for atoms at rest. They are calculated with harder PAW data than usual. Velocities are for the γ ray of 77.3 keV.", "The line was fitted to shifts from −1.47 to +2.45 mm/s, so one outside that range may be further off.", "The values leave out spin–orbit coupling."], "structure": {"cell": {"a": 6.365}, "sites": [["Ag", "4a", 0, 0, 0], ["Au", "4b", 0.5, 0.5, 0.5], ["Zn", "4c", 0.25, 0.25, 0.25], ["Ga", "4d", 0.75, 0.75, 0.75]], "relaxed_in": "r²SCAN", "starting_structure": "a calculated one from the Alexandria database"}, "values": {"sites": {"Au": {"isomer_shift_mm_per_s": null, "quadrupole_splitting_mm_per_s": 0}}}, "ground_state": {"method": "r²SCAN", "program": "dft", "energy_above_hull_meV_per_atom": 96, "magnetic_order": "none"}, "notes_on_the_results": {"notes": ["At Au the isomer shift comes out as +2.65 mm/s.", "By Löwdin's projections, Au's d orbitals hold 9.68 electrons. These counts move charge from anions to cations, so they compare only between sites with like neighbours, and to about 0.03 electron.", "The isomer shift is against a source in Pt, from the density at the nucleus by a straight line that is fitted to the measured shifts of 12 sites. It misses those by nearly a fifth of their range, so the shift isn't given as a value."]}, "run_times": {"this_property": ["r²SCAN single point with electric field gradients, 2 runs (4 atoms, 800 eV cutoff): 43 s (18×18×18 k-mesh) and 85 s (25×25×25 k-mesh) on 4 vCPUs (AMD EPYC).", "r²SCAN single point (4 atoms, 15×15×15 k-mesh): 28 s on 4 vCPUs (Intel Xeon).", "Together these used 10 vCPU-minutes."]}}